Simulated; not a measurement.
{"kind": "the pinning of a ferroelectric domain wall by a point defect", "material": "AlN", "phase": "wurtzite (P6₃mc), whose non-polar parent has flat hexagonal layers. That phase is assumed, and needn't be the stable one, nor switch in practice", "condition": "on its own relaxed lattice", "wall": "180° wall on (11-20), the armchair inversion boundary", "defect": "Li in place of Al, with a charge of −2", "site": "at (0.333, 0.667, 0) of the non-polar parent's cell", "method": "Plane-wave PAW DFT at 0 K, with no applied field and no zero-point energy, in our DFT code, whose builds are named with the runs below. The main method is r²SCAN+rVV10, on whose forces the structures were relaxed. The periodic cell has 240 sites and two walls, and is 23 Å long. Its vectors are held at the clean cell's, midway through a step. The defect repeats every 9.9 Å along the wall, one to 107 Å², and every energy is for that area. A uniform background balances its charge, with no correction. Its images make a charged sheet, whose field can attract a wall that is more polarisable than a domain. One wall was put at 6 places, 1.6 Å apart. At each, the defect began on its own site, wherever the switching had carried that, and its diffusion wasn't searched. Deep in a domain the defect lies 7.0 Å or more from either wall. Each time DFT relaxed it, the learned potential PET-MAD then relaxed 11 shaken copies, and DFT tried the lowest other forms that it found, and those from the wall's other places, if any. A wall's stated distance leaves out any slide or lean of under a fifth of a step. At its lowest place, the host's moves and any empty site count from a clean cell whose wall lies only about there, which can shift them by 0.1 Å or more. A climbing elastic band joins each place to the next. It began on the clean wall's path, and on another too where PET-MAD found a lower one from other orders of the moving rows. The wall was held flat, so that all the rows of atoms in one plane reverse together, and PET-MAD proposed the band's steps. A wall that moves row by row meets lower barriers. The values in r²SCAN, PBEsol, LDA and HSE06 are single points on the main method's structures, stretched to each one's own lattice, which tend to agree better than separate relaxations would. Our DFT code's energies are on a shifted 2×2×1 k-mesh, at a cutoff of 540 eV (510 in HSE06). Its search for lower electronic states was on for each of those points, which were closed shells, without spin.", "numerical_checks": "For 55 cases in AlN, GaN and ZnO, a cell of 1.5 or 2 times the area, with longer columns, changed 54 bindings by 0.012 eV on average (7% of their mean size, and 0.15 eV at most, though some under 0.04 eV rose by half or more), and one by 0.22 eV, or 46% (GaN's N vacancy with a charge of +3, which took another form in the wider cell). But the barrier through the defect, less the clean wall's, fell in 46 of the 47 that have one, on average by about 100% of its mean size, and in nine enough to change its sign. For three defects in PbTiO₃, at 2.25 times the area, those two changes were 27% and 87%. For six at HfO₂'s Pbca wall, at twice the area, they were 7% and 104%, and for a charged vacancy the second changed sign. At another of HfO₂'s (010) walls three bindings fell by 8 to 38%, most for a charged vacancy that had held the wall partway through a step. So barriers, and such bindings, hold only for the cell that is named. Other walls of fluorites, and the niobates, hadn't been compared so. In 16 cases VASP's bindings on the same structures differed by 4% on average. Three times as many shaken copies changed none of 15 defects in AlN, HfO₂ and PbTiO₃ by over 1 meV, but shakes can miss a lower form altogether. Only fluorites can have had such starts, and the method says if they did. ", "series": ["The 180° wall on (11-20), the armchair inversion boundary, in AlN, on its own relaxed lattice, with a defect at (0.333, 0.667, 0) of the non-polar parent's cell, in a supercell of 240 sites, changing the defect"], "lab_check": "No measured barrier or binding energy was found, nor any directly measured wall energy, so those are unchecked. The main method met five of six marks on walls' structure and gap, which were set beforehand. At GaN's (10-10) wall one domain's Ga layers lie 7.5 pm along c from the other's N layers, against a measured 8 ± 1 (7% less), and the wall expands by 4.7 pm, against 0 ± 4, which is the miss (1.7% of the planes' spacing; Labat et al., doi:10.1021/acsnano.5b03857). That plane is lower than (11-20), as is seen. The gap there is unchanged within 0.4%, where luminescence suggests a fall of 0.55% (arXiv:1607.04036). That met its mark only barely, so small changes of a gap shouldn't be trusted. In GaN with 31% Sc, the steps between facing columns are 2% larger for the metals, and 15% smaller for N, than those imaged in a film that its authors modelled at that share (arXiv:2312.08645).", "frame": "The wall lies in the xy plane, with the domain A above it and B below, and a step moves it upwards, so that B grows. From the non-polar parent, A's cations are shifted against its anions towards +x, and B's towards −x, and at a 90° wall both towards +z as well. A row is a line of atoms along x.", "meanings": "The binding energy is how far the lowest of the wall's places lies below the defect deep in the domain that it prefers. It's about zero or negative for a defect that repels the wall. The highest climb is the largest rise from any place to a later one as the wall passes, where steps beyond those calculated are taken to have the clean barrier.", "binding_energy_eV": {"r²SCAN+rVV10": 0.12, "r²SCAN": 0.112, "PBEsol": 0.127, "LDA": 0.136, "HSE06": 0.122}, "energy_deep_in_B_less_that_deep_in_A_eV": {"r²SCAN+rVV10": 0.0, "r²SCAN": 0.0, "PBEsol": 0.0, "LDA": 0.0, "HSE06": 0.0}, "clean_wall's_barrier_eV": {"r²SCAN+rVV10": 2.042, "r²SCAN": 2.048, "PBEsol": 1.873, "LDA": 1.946, "HSE06": 2.017}, "barrier_of_the_step_through_the_defect_upwards_and_downwards_eV": {"r²SCAN+rVV10": [1.683, 1.683], "r²SCAN": [1.694, 1.694], "PBEsol": [1.556, 1.556], "LDA": [1.601, 1.601], "HSE06": [1.671, 1.671]}, "highest_climb_to_pass_the_defect_upwards_and_downwards_eV": {"r²SCAN+rVV10": [2.162, 2.162], "r²SCAN": [2.16, 2.16], "PBEsol": [2.005, 2.005], "LDA": [2.086, 2.086], "HSE06": [2.139, 2.14]}, "agreement": "The methods agree on the sign of the defect's binding energy to the wall, and span 18% of the largest value. The methods agree on the sign of the barrier of the step through the defect, as the mean of its two directions, less the clean wall's, and span 12% of the largest value. The methods agree on the sign of the highest climb to pass the defect, in the harder direction, less the clean wall's barrier, and span 20% of the largest value.", "as_the_wall_passes": {"states": ["defect deep in A", "wall 3.9 Å below the defect", "top of band 1", "wall 2.3 Å below the defect", "top of band 2", "wall 0.8 Å below the defect", "top of band 3", "wall 0.8 Å above the defect", "top of band 4", "wall 2.3 Å above the defect", "top of band 5", "wall 3.9 Å above the defect", "defect deep in B"], "energies_eV": {"r²SCAN+rVV10": [0.0, -0.023, 2.041, 0.096, 1.816, -0.12, 1.563, -0.12, 1.816, 0.096, 2.041, -0.023, 0.0], "r²SCAN": [0.0, -0.023, 2.046, 0.097, 1.828, -0.112, 1.582, -0.112, 1.828, 0.097, 2.046, -0.023, 0.0], "PBEsol": [0.0, -0.017, 1.878, 0.09, 1.652, -0.127, 1.429, -0.127, 1.652, 0.09, 1.878, -0.017, 0.0], "LDA": [0.0, -0.018, 1.95, 0.091, 1.713, -0.136, 1.465, -0.136, 1.713, 0.091, 1.95, -0.017, 0.0], "HSE06": [0.0, -0.021, 2.018, 0.095, 1.791, -0.122, 1.549, -0.122, 1.791, 0.095, 2.018, -0.021, 0.0]}}, "in_r²SCAN+rVV10": {"clean_wall_energy_mJ_per_m2": 299, "single_domain": {"lattice_Å": {"a": 3.104, "c": 4.973}, "change_of_polarisation_as_the_wall_passes_by_Berry_phases_µC_per_cm2": 269.7}, "deep_in_A": {"Li in place of Al": {"distances_to_the_nearest_counter_ions_Å": [2.02, 2.02, 2.02, 2.04, 3.1], "Bader_charge": 0.87}, "furthest_move_of_a_host_atom": "N, by 0.15 Å"}, "deep_in_B": {"Li in place of Al": {"distances_to_the_nearest_counter_ions_Å": [2.02, 2.03, 2.03, 2.04, 3.11], "Bader_charge": 0.87}, "furthest_move_of_a_host_atom": "N, by 0.14 Å"}, "at_the_lowest_of_the_wall's_places": {"Li in place of Al": {"distances_to_the_nearest_counter_ions_Å": [1.95, 1.99, 2.01, 2.15, 3.08], "Bader_charge": 0.87}, "furthest_move_of_a_host_atom": "N, by 0.21 Å"}}, "from_the_last_filled_level_to_the_first_empty_one_on_the_k-mesh_deep_in_A_deep_in_B_and_at_the_lowest_place_eV": {"about": "The charged sheet bends the bands across this cell, which can narrow these by 1 eV or more, and in a squat cell its images can widen them. So they're neither the crystal's gap nor a lone defect's level.", "r²SCAN+rVV10": [4.17, 4.17, 4.09], "HSE06": [4.94, 4.94, 4.84], "with_the_walls_and_no_defect": {"r²SCAN+rVV10": 5.43, "HSE06": 6.19}}, "structure_in_r²SCAN+rVV10": {"about": "The atoms within 3.9 Å of the defect at the lowest of the wall's places, in Å from it.", "atoms": ["Li 0.000 0.000 0.000", "N -0.552 1.873 -0.014", "N -0.589 -0.979 1.634", "N -0.063 -0.977 -1.752", "N 2.149 -0.038 -0.059", "Al 1.772 -0.916 -1.610", "Al -2.402 1.739 0.000", "Al -2.411 -0.909 1.506", "Al 2.484 1.732 -0.022", "Al 0.032 -0.028 3.042", "Al 0.041 2.658 1.490", "Al 2.512 -0.910 1.485", "Al 0.032 -2.676 1.510", "N -3.075 0.003 0.009", "Al -0.638 -2.672 -1.653", "Al -0.642 2.688 -1.629", "Al -0.652 -0.022 -3.157", "N -0.546 1.781 3.085", "Al -3.107 -0.916 -1.619", "N 1.941 -0.014 3.077", "N 1.940 2.679 1.525", "N -0.069 1.781 -3.195", "N -0.542 -3.619 -0.015", "N 1.934 -2.714 1.524"]}, "run_times": ["r²SCAN+rVV10 relaxation of the unit cell in our DFT code, with starts or steps proposed by the learned potential PET-MAD, and its Berry phases (4 atoms): 26 s on 8 vCPUs (AMD EPYC).", "r²SCAN+rVV10 relaxations and elastic bands of a clean wall in our DFT code, with starts or steps proposed by the learned potential PET-MAD (60 atoms): 322 s on 8 vCPUs (AMD EPYC).", "r²SCAN+rVV10 single points in our DFT code, with a search for lower electronic states (60 atoms): 61 s on 8 vCPUs (AMD EPYC).", "r²SCAN+rVV10 relaxations and elastic bands of the clean wall in the defect's cell, in our DFT code, with starts or steps proposed by the learned potential PET-MAD (240 atoms): 3,493 s on 16 vCPUs (AMD EPYC).", "r²SCAN+rVV10 relaxations of the defect with the wall at one place, in our DFT code, with starts or steps proposed by the learned potential PET-MAD, 8 runs (240 atoms): 150 to 558 s each on 16 vCPUs (AMD EPYC, Intel Xeon).", "r²SCAN+rVV10 relaxations in our DFT code, where the defect's forms at the wall's places differed, from each other's: 15 s on 16 vCPUs (Intel Xeon).", "r²SCAN+rVV10 elastic bands of one step of the wall, in our DFT code, with starts or steps proposed by the learned potential PET-MAD, 5 runs (240 atoms): 1,057 to 6,516 s each on 16 vCPUs (Intel Xeon).", "r²SCAN+rVV10 single points in our DFT code, with a search for lower electronic states, 2 runs (240 atoms): 378 to 896 s each on 16 vCPUs (AMD EPYC, Intel Xeon).", "r²SCAN relaxation of the unit cell in our DFT code, with starts or steps proposed by the learned potential PET-MAD, and its Berry phases (4 atoms): 22 s on 8 vCPUs (AMD EPYC).", "r²SCAN single points in our DFT code, with a search for lower electronic states, 2 runs (240 atoms): 412 to 807 s each on 16 vCPUs (AMD EPYC, Intel Xeon).", "PBEsol relaxation of the unit cell in our DFT code, with starts or steps proposed by the learned potential PET-MAD, and its Berry phases (4 atoms): 20 s on 8 vCPUs (AMD EPYC).", "PBEsol single points in our DFT code, with a search for lower electronic states, 2 runs (240 atoms): 165 to 546 s each on 16 vCPUs (AMD EPYC, Intel Xeon).", "LDA relaxation of the unit cell in our DFT code, with starts or steps proposed by the learned potential PET-MAD, and its Berry phases (4 atoms): 17 s on 8 vCPUs (AMD EPYC).", "LDA single points in our DFT code, with a search for lower electronic states, 2 runs (240 atoms): 189 to 575 s each on 16 vCPUs (AMD EPYC, Intel Xeon).", "HSE06 relaxation of the unit cell in our DFT code, with starts or steps proposed by the learned potential PET-MAD (4 atoms): 19 s on 8 vCPUs (AMD EPYC).", "HSE06 single points in our DFT code, with a search for lower electronic states (240 atoms): 85 s on one H200.", "HSE06 single points in our DFT code, with a search for lower electronic states (240 atoms): 166 s on one H100."]}